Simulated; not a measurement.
{"formula": "TiCu5", "space_group": "F-43m", "property": "relaxed structure and formation energy", "method": {"name": "r²SCAN", "program": "dft", "known_error": "On alloys and other crystals with few anions or none in our tests, it missed measured formation enthalpies by 0.05 eV per atom and volumes by 1.5% on average. Its competing phases and elements may have used any of our builds. Put on one zero, their energies agreed within 0.13 meV per atom in nine of ten, but about one magnetic run in fifty ended in another state."}, "notes": ["A learned potential took the relaxation's first steps, and DFT finished it. No distortion of lower symmetry was looked for, except any that an order of spins or orbitals brings, so the crystal may be unstable against one.", "The hull is built from a list of measured and predicted phases of these elements, in the same method. Most of those were relaxed by a learned potential and then loosely by DFT, which in a few left the potential's cell as it was.", "In our tests the cohesive energies of 22 transition metals missed by 0.4 eV per atom on average, and a compound carries its elements' errors in proportion.", "The states at the Fermi level are averaged over about 0.1 eV.", "A label such as Cu1 counts that element's sites, in the structure's order.", "The formation energy is relative to ω-Ti (lower in r²SCAN than its usual form) and fcc Cu.", "Our list of phases has no other structure of this formula, so none was compared."], "values": {"formation_energy_eV_per_atom": -0.015, "energy_above_hull_meV_per_atom": 61, "cohesive_energy_eV_per_atom": 4.04, "band_gap_eV": 0.0, "states_at_fermi_level_per_eV_per_atom": 0.84, "unenhanced_sommerfeld_coefficient_mJ_per_K2_per_mol_of_atoms": 1.99, "density_g_per_cm3": 8.1, "volume_Å3_per_atom": 12.49, "magnetic_order": "none", "dimensions_of_bonding": 3, "is_polar": false, "nearest_neighbours_Å": {"Cu–Cu": 2.36, "Ti–Cu": 2.78}, "neighbours": {"Ti": "16 Cu (12 at 2.78 and 4 at 2.90 Å)", "Cu1": "12 Cu at 2.77 Å and 4 Ti at 2.90 Å", "Cu2": "9 Cu (3 at 2.36, 3 at 2.37 and 3 at 2.77 Å) and 3 Ti at 2.78 Å [icosahedron]"}, "lowest_mixture_of_other_formulas": [{"formula": "TiCu4", "space_group": "Pnma", "share_of_atoms": 0.833, "formation_energy_eV_per_atom": -0.091, "structure_is_from": "the Materials Project"}, {"formula": "Cu", "share_of_atoms": 0.167}], "energy_above_that_mixture_meV_per_atom": 61}, "structure": {"cell": {"a": 6.693}, "sites": [["Ti", "4a", 0, 0, 0], ["Cu", "4c", 0.25, 0.25, 0.25], ["Cu", "16e", 0.6246, 0.6246, 0.6246]], "relaxed_in": "r²SCAN", "before_relaxation": {"source": "a calculated one from the Alexandria database", "space_group": "F-43m", "cell": {"a": 6.772}, "sites": [["Ti", "4a", 0, 0, 0], ["Cu", "4c", 0.25, 0.25, 0.25], ["Cu", "16e", 0.6247, 0.6247, 0.6247]]}}, "notes_on_the_results": {"notes": ["The relaxed crystal is itself among the listed phases, one built by analogy with a form of ZrCu₅.", "No lower state came from starting with parallel or opposed spins."]}, "run_times": {"relaxation_and_ground_state": ["The learned potential PET-MAD, first guess at the structure, which DFT may not use (6 atoms): 11 s on 4 vCPUs (AMD EPYC).", "r²SCAN single point, 9 runs: from 3 s (6 atoms, 432 k-points, light settings) to 46 s (12 atoms, 256 k-points, spin-polarised, light settings) on 4 vCPUs, summing to 2.3 min.", "r²SCAN relaxation (6 atoms, 8×8×8 k-mesh, 5 steps): 11 s on 4 vCPUs (Intel Xeon 6975P-C).", "r²SCAN single point with band energies (6 atoms, 9×9×9 k-mesh, bands at 108 k-points): 11 s on 4 vCPUs (Intel Xeon 6975P-C).", "Together these used 12 vCPU-minutes."]}}